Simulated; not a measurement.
{"material": "amorphous Nb₀.₆Zr₀.₄O₂.₃ on GaN", "family": "amorphous insulators on GaN and silicon carbide", "design": {"channel": "GaN", "host": "Nb", "guest": "Zr", "share": 0.4, "nitrogen": 0}, "what": "one periodic stack of amorphous Nb₀.₆Zr₀.₄O₂.₃ and GaN(0001), with two interfaces", "formula": "Ga120Nb18Zr12H18N120O78", "method": "Quenched from the melt with the learned potential PET-MAD, and partly relaxed in r²SCAN with the channel's inner planes held. The barriers use this stack's line-up, HSE06 edges for the channel, and dielectric-dependent PBE0 edges for the vibrating glass. The channel is two mirrored halves, whose backs are capped with hydrogen and face each other across a gap.", "check_against_measurements": {"summary": "Barriers for holes were compared with 18 photoemission values from three groups, mostly of simple oxides on GaN. A change of insulator within one group's values was 0.63 eV off, against 1.03 eV for predicting no change, but among the metal oxides alone it was hardly better than predicting no change. Barriers for electrons failed the same check (1.6 eV off, no better than no change), and oxynitrides, the interface's own dipole and the other properties are unchecked.", "properties": {"barrier for holes": {"bar": "missed, with an error in a change of 0.63 eV, where 0.5 was allowed and predicting no change gives 1.03", "least_change_taken_as_resolved": "0.65 eV"}}, "failed": {"barrier for electrons": "an error in a change of 1.63 eV, against a bar of 0.50 and 1.60 for predicting no change"}}, "known_limit": "Against 12 measured cases on GaN and SiC, ten of this method's conduction edges were within about 0.8 eV, as often high as low. MgO's was about 3 eV too low, and that of an oxide of Al and Ti 1.5 eV too high. So a change in the barrier for electrons between insulators was no better than predicting none.", "caveats": ["By our own rule, a cell is partly crystallised if its cations' strongest Bragg peak is over half a perfect crystal's. Glassy ones have 0.15 to 0.4 of it, and some lie between.", "The hybrid's gaps of these glasses can miss those of real films by about 2 eV either way. Silica's is 9.9 eV against a measured 8.9 (Afanas'ev and Stesmans, 2000), and MgO's barriers on GaN are 2.3 eV for holes and 0.1 for electrons, against a measured 1.2 and 2.8 (Supardan and colleagues, 2019)."], "quench_ps": 13.8, "partly_crystallised": false, "strongest_bragg_peak_of_the_cations": 0.243, "barriers_ev": {"electrons": 0.537, "holes": 1.484}, "r2scan_gap_at_one_k_point_ev": 2.183, "largest_force_left_ev_angstrom": 0.061, "structure_from_learned_potential": {"lattice_angstrom": [[9.567, 5.524, 0.0], [-9.567, 5.524, 0.0], [0.0, 0.0, 47.592]], "sites_fractional": [["Ga", 0.0019, 0.4954, 0.5889], ["Ga", 0.1653, 0.8275, 0.5911], ["Ga", 0.0007, 0.9981, 0.5887], ["Ga", 0.1701, 0.3288, 0.5886], ["Ga", 0.3353, 0.6628, 0.5892], ["Ga", 0.3418, 0.1663, 0.589], ["Ga", 0.5022, 0.4987, 0.5897], ["Ga", 0.6682, 0.8315, 0.5888], ["Ga", 0.501, 0.9949, 0.5881], ["Ga", 0.6693, 0.3332, 0.5886], ["Ga", 0.8327, 0.6642, 0.5887], ["Ga", 0.835, 0.1633, 0.5882], ["N", 0.1685, 0.6644, 0.5766], ["N", 0.3321, 0.9943, 0.5767], ["N", 0.1712, 0.1619, 0.5758], ["N", 0.3351, 0.497, 0.5756], ["N", 0.5011, 0.8287, 0.575], ["N", 0.5037, 0.3337, 0.5756], ["N", 0.6664, 0.6649, 0.5754], ["N", 0.8344, 0.9965, 0.5752], ["N", 0.6667, 0.1645, 0.5758], ["N", 0.8359, 0.4993, 0.5757], ["N", 0.0018, 0.8311, 0.5766], ["N", 0.0037, 0.3288, 0.5753], ["Ga", 0.1672, 0.6667, 0.5354], ["Ga", 0.3326, 0.9988, 0.5353], ["Ga", 0.1673, 0.1662, 0.535], ["Ga", 0.3338, 0.4998, 0.535], ["Ga", 0.5002, 0.8323, 0.5346], ["Ga", 0.5004, 0.3338, 0.5348], ["Ga", 0.6662, 0.6664, 0.5349], ["Ga", 0.8333, 0.9993, 0.5346], ["Ga", 0.6666, 0.1665, 0.5348], ["Ga", 0.8336, 0.5001, 0.5349], ["Ga", 0.0005, 0.8331, 0.5353], ["Ga", 0.0008, 0.3328, 0.5347], ["N", 0.0, 0.5, 0.5215], ["N", 0.1667, 0.8333, 0.5215], ["N", 0.0, 0.0, 0.5215], ["N", 0.1667, 0.3333, 0.5215], ["N", 0.3333, 0.6667, 0.5215], ["N", 0.3333, 0.1667, 0.5215], ["N", 0.5, 0.5, 0.5215], ["N", 0.6667, 0.8333, 0.5215], ["N", 0.5, 0.0, 0.5215], ["N", 0.6667, 0.3333, 0.5215], ["N", 0.8333, 0.6667, 0.5215], ["N", 0.8333, 0.1667, 0.5215], ["Ga", 0.0, 0.5, 0.4804], ["Ga", 0.1667, 0.8333, 0.4804], ["Ga", 0.0, 0.0, 0.4804], ["Ga", 0.1667, 0.3333, 0.4804], ["Ga", 0.3333, 0.6667, 0.4804], ["Ga", 0.3333, 0.1667, 0.4804], ["Ga", 0.5, 0.5, 0.4804], ["Ga", 0.6667, 0.8333, 0.4804], ["Ga", 0.5, 0.0, 0.4804], ["Ga", 0.6667, 0.3333, 0.4804], ["Ga", 0.8333, 0.6667, 0.4804], ["Ga", 0.8333, 0.1667, 0.4804], ["N", 0.1667, 0.6667, 0.467], ["N", 0.3333, 1.0, 0.467], ["N", 0.1667, 0.1667, 0.467], ["N", 0.3333, 0.5, 0.467], ["N", 0.5, 0.8333, 0.467], ["N", 0.5, 0.3333, 0.467], ["N", 0.6667, 0.6667, 0.467], ["N", 0.8333, 1.0, 0.467], ["N", 0.6667, 0.1667, 0.467], ["N", 0.8333, 0.5, 0.467], ["N", 0.0, 0.8333, 0.467], ["N", 1.0, 0.3333, 0.467], ["Ga", 0.1667, 0.6667, 0.4258], ["Ga", 0.3333, 1.0, 0.4258], ["Ga", 0.1667, 0.1667, 0.4258], ["Ga", 0.3333, 0.5, 0.4258], ["Ga", 0.5, 0.8333, 0.4258], ["Ga", 0.5, 0.3333, 0.4258], ["Ga", 0.6667, 0.6667, 0.4258], ["Ga", 0.8333, 1.0, 0.4258], ["Ga", 0.6667, 0.1667, 0.4258], ["Ga", 0.8333, 0.5, 0.4258], ["Ga", 0.0, 0.8333, 0.4258], ["Ga", 1.0, 0.3333, 0.4258], ["N", 0.0, 0.5, 0.4124], ["N", 0.1667, 0.8333, 0.4124], ["N", 0.0, 0.0, 0.4124], ["N", 0.1667, 0.3333, 0.4124], ["N", 0.3333, 0.6667, 0.4124], ["N", 0.3333, 0.1667, 0.4124], ["N", 0.5, 0.5, 0.4124], ["N", 0.6667, 0.8333, 0.4124], ["N", 0.5, 0.0, 0.4124], ["N", 0.6667, 0.3333, 0.4124], ["N", 0.8333, 0.6667, 0.4124], ["N", 0.8333, 0.1667, 0.4124], ["Ga", 0.0, 0.5, 0.3713], ["Ga", 0.1667, 0.8333, 0.3713], ["Ga", 0.0, 0.0, 0.3713], ["Ga", 0.1667, 0.3333, 0.3713], ["Ga", 0.3333, 0.6667, 0.3713], ["Ga", 0.3333, 0.1667, 0.3713], ["Ga", 0.5, 0.5, 0.3713], ["Ga", 0.6667, 0.8333, 0.3713], ["Ga", 0.5, 0.0, 0.3713], ["Ga", 0.6667, 0.3333, 0.3713], ["Ga", 0.8333, 0.6667, 0.3713], ["Ga", 0.8333, 0.1667, 0.3713], ["N", 0.1667, 0.6667, 0.3578], ["N", 0.3333, 1.0, 0.3578], ["N", 0.1667, 0.1667, 0.3578], ["N", 0.3333, 0.5, 0.3578], ["N", 0.5, 0.8333, 0.3578], ["N", 0.5, 0.3333, 0.3578], ["N", 0.6667, 0.6667, 0.3578], ["N", 0.8333, 1.0, 0.3578], ["N", 0.6667, 0.1667, 0.3578], ["N", 0.8333, 0.5, 0.3578], ["N", 0.0, 0.8333, 0.3578], ["N", 1.0, 0.3333, 0.3578], ["H", 0.3333, 1.0, 0.3364], ["H", 0.1667, 0.1667, 0.3364], ["H", 0.3333, 0.5, 0.3364], ["H", 0.5, 0.8333, 0.3364], ["H", 0.6667, 0.6667, 0.3364], ["H", 0.6667, 0.1667, 0.3364], ["H", 0.8333, 0.5, 0.3364], ["H", 0.0, 0.8333, 0.3364], ["H", 1.0, 0.3333, 0.3364], ["Ga", 0.0004, 0.5041, 0.0006], ["Ga", 0.168, 0.8379, 0.9996], ["Ga", 0.0065, 0.0059, 0.0018], ["Ga", 0.1668, 0.3359, 0.0012], ["Ga", 0.334, 0.6715, 0.0004], ["Ga", 0.3346, 0.1717, 0.9984], ["Ga", 0.4988, 0.5048, 0.0004], ["Ga", 0.6701, 0.8396, 0.9981], ["Ga", 0.5003, 0.0053, 0.0002], ["Ga", 0.6655, 0.3386, 0.0019], ["Ga", 0.8334, 0.6741, 0.9982], ["Ga", 0.8312, 0.17, 0.9982], ["N", 0.1665, 0.6711, 0.014], ["N", 0.3326, 0.0046, 0.013], ["N", 0.1722, 0.1733, 0.0148], ["N", 0.3314, 0.5042, 0.0137], ["N", 0.5023, 0.8389, 0.0128], ["N", 0.4981, 0.337, 0.0135], ["N", 0.6681, 0.6717, 0.0135], ["N", 0.8372, 0.0071, 0.0124], ["N", 0.6674, 0.1708, 0.0139], ["N", 0.834, 0.5068, 0.0127], ["N", 0.0004, 0.8339, 0.0137], ["N", 0.9978, 0.3352, 0.0127], ["Ga", 0.1669, 0.6676, 0.0546], ["Ga", 0.3329, 0.0007, 0.0541], ["Ga", 0.1682, 0.1675, 0.0549], ["Ga", 0.3332, 0.5006, 0.0546], ["Ga", 0.5008, 0.8341, 0.054], ["Ga", 0.4988, 0.3334, 0.0544], ["Ga", 0.6675, 0.6677, 0.054], ["Ga", 0.8335, 0.0009, 0.0539], ["Ga", 0.6671, 0.1669, 0.0545], ["Ga", 0.8338, 0.5019, 0.0542], ["Ga", 0.9999, 0.8325, 0.0544], ["Ga", 0.9993, 0.333, 0.0541], ["N", 0.0, 0.5, 0.068], ["N", 0.1667, 0.8333, 0.068], ["N", 0.0, 0.0, 0.068], ["N", 0.1667, 0.3333, 0.068], ["N", 0.3333, 0.6667, 0.068], ["N", 0.3333, 0.1667, 0.068], ["N", 0.5, 0.5, 0.068], ["N", 0.6667, 0.8333, 0.068], ["N", 0.5, 0.0, 0.068], ["N", 0.6667, 0.3333, 0.068], ["N", 0.8333, 0.6667, 0.068], ["N", 0.8333, 0.1667, 0.068], ["Ga", 0.0, 0.5, 0.1091], ["Ga", 0.1667, 0.8333, 0.1091], ["Ga", 0.0, 0.0, 0.1091], ["Ga", 0.1667, 0.3333, 0.1091], ["Ga", 0.3333, 0.6667, 0.1091], ["Ga", 0.3333, 0.1667, 0.1091], ["Ga", 0.5, 0.5, 0.1091], ["Ga", 0.6667, 0.8333, 0.1091], ["Ga", 0.5, 0.0, 0.1091], ["Ga", 0.6667, 0.3333, 0.1091], ["Ga", 0.8333, 0.6667, 0.1091], ["Ga", 0.8333, 0.1667, 0.1091], ["N", 0.1667, 0.6667, 0.1226], ["N", 0.3333, 1.0, 0.1226], ["N", 0.1667, 0.1667, 0.1226], ["N", 0.3333, 0.5, 0.1226], ["N", 0.5, 0.8333, 0.1226], ["N", 0.5, 0.3333, 0.1226], ["N", 0.6667, 0.6667, 0.1226], ["N", 0.8333, 1.0, 0.1226], ["N", 0.6667, 0.1667, 0.1226], ["N", 0.8333, 0.5, 0.1226], ["N", 0.0, 0.8333, 0.1226], ["N", 1.0, 0.3333, 0.1226], ["Ga", 0.1667, 0.6667, 0.1637], ["Ga", 0.3333, 1.0, 0.1637], ["Ga", 0.1667, 0.1667, 0.1637], ["Ga", 0.3333, 0.5, 0.1637], ["Ga", 0.5, 0.8333, 0.1637], ["Ga", 0.5, 0.3333, 0.1637], ["Ga", 0.6667, 0.6667, 0.1637], ["Ga", 0.8333, 1.0, 0.1637], ["Ga", 0.6667, 0.1667, 0.1637], ["Ga", 0.8333, 0.5, 0.1637], ["Ga", 0.0, 0.8333, 0.1637], ["Ga", 1.0, 0.3333, 0.1637], ["N", 0.0, 0.5, 0.1772], ["N", 0.1667, 0.8333, 0.1772], ["N", 0.0, 0.0, 0.1772], ["N", 0.1667, 0.3333, 0.1772], ["N", 0.3333, 0.6667, 0.1772], ["N", 0.3333, 0.1667, 0.1772], ["N", 0.5, 0.5, 0.1772], ["N", 0.6667, 0.8333, 0.1772], ["N", 0.5, 0.0, 0.1772], ["N", 0.6667, 0.3333, 0.1772], ["N", 0.8333, 0.6667, 0.1772], ["N", 0.8333, 0.1667, 0.1772], ["Ga", 0.0, 0.5, 0.2183], ["Ga", 0.1667, 0.8333, 0.2183], ["Ga", 0.0, 0.0, 0.2183], ["Ga", 0.1667, 0.3333, 0.2183], ["Ga", 0.3333, 0.6667, 0.2183], ["Ga", 0.3333, 0.1667, 0.2183], ["Ga", 0.5, 0.5, 0.2183], ["Ga", 0.6667, 0.8333, 0.2183], ["Ga", 0.5, 0.0, 0.2183], ["Ga", 0.6667, 0.3333, 0.2183], ["Ga", 0.8333, 0.6667, 0.2183], ["Ga", 0.8333, 0.1667, 0.2183], ["N", 0.1667, 0.6667, 0.2317], ["N", 0.3333, 1.0, 0.2317], ["N", 0.1667, 0.1667, 0.2317], ["N", 0.3333, 0.5, 0.2317], ["N", 0.5, 0.8333, 0.2317], ["N", 0.5, 0.3333, 0.2317], ["N", 0.6667, 0.6667, 0.2317], ["N", 0.8333, 1.0, 0.2317], ["N", 0.6667, 0.1667, 0.2317], ["N", 0.8333, 0.5, 0.2317], ["N", 0.0, 0.8333, 0.2317], ["N", 1.0, 0.3333, 0.2317], ["H", 0.3333, 1.0, 0.2532], ["H", 0.1667, 0.1667, 0.2532], ["H", 0.3333, 0.5, 0.2532], ["H", 0.5, 0.8333, 0.2532], ["H", 0.6667, 0.6667, 0.2532], ["H", 0.6667, 0.1667, 0.2532], ["H", 0.8333, 0.5, 0.2532], ["H", 0.0, 0.8333, 0.2532], ["H", 1.0, 0.3333, 0.2532], ["O", 0.6571, 0.539, 0.9125], ["O", 0.6518, 0.1625, 0.7485], ["O", 0.7868, 0.018, 0.8284], ["O", 0.5761, 0.9158, 0.7259], ["O", 0.4614, 0.8538, 0.8599], ["O", 0.5171, 0.7078, 0.9079], ["O", 0.0673, 0.0124, 0.9659], ["Zr", 0.9286, 0.9915, 0.7502], ["Nb", 0.3796, 0.7072, 0.8884], ["O", 0.6723, 0.8384, 0.6283], ["Zr", 0.2881, 0.4959, 0.7505], ["O", 0.569, 0.0222, 0.8078], ["Nb", 0.5664, 0.759, 0.742], ["O", 0.7955, 0.3592, 0.9122], ["O", 0.9696, 0.2046, 0.8864], ["O", 0.7348, 0.3343, 0.7985], ["O", 0.8104, 0.8285, 0.6733], ["O", 0.621, 0.2149, 0.6817], ["O", 0.9233, 0.5261, 0.7527], ["O", 0.8078, 0.6682, 0.6266], ["O", 0.2086, 0.3225, 0.6264], ["Nb", 0.6895, 0.6647, 0.6546], ["O", 0.3265, 0.8324, 0.9137], ["Zr", 0.5324, 0.3079, 0.6593], ["O", 0.3165, 0.5528, 0.8657], ["O", 0.1328, 0.4705, 0.7769], ["O", 0.9858, 0.0187, 0.8527], ["O", 0.1966, 0.561, 0.9093], ["Nb", 0.4967, 0.8313, 0.6519], ["O", 0.1547, 0.4129, 0.6766], ["Nb", 0.6395, 0.0107, 0.8487], ["O", 0.1623, 0.1353, 0.8091], ["O", 0.5101, 0.4992, 0.6287], ["O", 0.68, 0.8411, 0.9604], ["O", 0.2256, 0.0068, 0.6737], ["O", 0.3682, 0.173, 0.628], ["O", 0.8623, 0.817, 0.9021], ["Nb", 0.6855, 0.2277, 0.9393], ["O", 0.3435, 0.8137, 0.6745], ["Nb", 0.5959, 0.1653, 0.7847], ["Nb", 0.3614, 0.0004, 0.932], ["O", 0.1428, 0.8017, 0.6303], ["O", 0.0064, 0.0222, 0.6275], ["O", 0.9467, 0.0985, 0.783], ["O", 0.7174, 0.9712, 0.8824], ["O", 0.499, 0.0384, 0.962], ["O", 0.6546, 0.5037, 0.6741], ["O", 0.1728, 0.5579, 0.7227], ["O", 0.9014, 0.4669, 0.6824], ["O", 0.7997, 0.5214, 0.8609], ["O", 0.6864, 0.1918, 0.8551], ["Nb", 0.9912, 0.1479, 0.8227], ["O", 0.8391, 0.7077, 0.959], ["O", 0.9189, 0.3225, 0.7223], ["O", 0.4339, 0.6876, 0.7697], ["Nb", 0.1907, 0.1927, 0.9386], ["O", 0.135, 0.0427, 0.7513], ["Nb", 0.1579, 0.6505, 0.94], ["Zr", 0.0041, 0.8614, 0.9356], ["O", 0.6713, 0.3297, 0.6279], ["O", 0.4157, 0.1475, 0.7816], ["O", 0.1793, 0.8365, 0.9593], ["O", 0.3517, 0.6521, 0.628], ["O", 0.8701, 0.0727, 0.7208], ["O", 0.1639, 0.2973, 0.7309], ["O", 0.9301, 0.288, 0.814], ["Zr", 0.336, 0.4849, 0.6539], ["O", 0.3538, 0.3177, 0.6714], ["O", 0.3406, 0.1782, 0.9583], ["O", 0.2292, 0.3105, 0.9066], ["O", 0.0145, 0.448, 0.8686], ["O", 0.3436, 0.3643, 0.7706], ["Zr", 0.8256, 0.5527, 0.9016], ["O", 0.5119, 0.6682, 0.6679], ["O", 0.1608, 0.3029, 0.9629], ["O", 0.0141, 0.5196, 0.9615], ["Nb", 0.9995, 0.5365, 0.7166], ["O", 0.9826, 0.4611, 0.626], ["Zr", 0.1931, 0.1481, 0.6498], ["O", 0.7988, 0.179, 0.9595], ["Nb", 0.8986, 0.9999, 0.8874], ["O", 0.2109, 0.0173, 0.9178], ["O", 0.1365, 0.3041, 0.8433], ["Nb", 0.183, 0.8276, 0.6686], ["O", 0.4589, 0.5944, 0.7224], ["Nb", 0.9585, 0.4392, 0.7864], ["Zr", 0.6305, 0.6683, 0.9389], ["O", 0.0421, 0.1245, 0.6781], ["O", 0.3066, 0.6762, 0.9623], ["Nb", 0.1363, 0.3778, 0.8793], ["O", 0.8601, 0.1955, 0.6768], ["O", 0.6611, 0.3417, 0.9628], ["O", 0.4892, 0.9507, 0.6257], ["O", 0.498, 0.5237, 0.9627], ["Nb", 0.0436, 0.2733, 0.7024], ["Zr", 0.8476, 0.0187, 0.6553], ["Zr", 0.7037, 0.1165, 0.7092], ["O", 0.0224, 0.6946, 0.9171], ["Nb", 0.2615, 0.1755, 0.7769], ["O", 0.5202, 0.1282, 0.9127], ["Zr", 0.8364, 0.3319, 0.6503], ["Zr", 0.8509, 0.3923, 0.8456], ["O", 0.8279, 0.1536, 0.6265], ["O", 0.6475, 0.9643, 0.6738], ["O", 0.7529, 0.8059, 0.7519], ["O", 0.0631, 0.7225, 0.698], ["O", 0.9797, 0.5523, 0.8144], ["O", 0.0075, 0.0573, 0.9213]]}, "structure_after_r2scan": {"lattice_angstrom": [[9.567, 5.524, 0.0], [-9.567, 5.524, 0.0], [0.0, 0.0, 47.592]], "sites_fractional": [["Ga", 0.0011, 0.4961, 0.5892], ["Ga", 0.1647, 0.8284, 0.591], ["Ga", 0.9998, 0.9989, 0.5895], ["Ga", 0.1697, 0.3296, 0.5888], ["Ga", 0.3347, 0.6638, 0.5892], ["Ga", 0.34, 0.1664, 0.5897], ["Ga", 0.5017, 0.4992, 0.59], ["Ga", 0.6672, 0.8318, 0.5892], ["Ga", 0.5005, 0.9957, 0.5881], ["Ga", 0.6679, 0.3337, 0.5884], ["Ga", 0.8321, 0.6651, 0.5892], ["Ga", 0.8342, 0.1635, 0.5883], ["N", 0.1678, 0.665, 0.5768], ["N", 0.3318, 0.9954, 0.5769], ["N", 0.1701, 0.1623, 0.5761], ["N", 0.335, 0.4979, 0.5759], ["N", 0.5007, 0.8294, 0.5752], ["N", 0.5021, 0.3337, 0.5758], ["N", 0.6659, 0.6655, 0.5757], ["N", 0.8337, 0.9968, 0.5756], ["N", 0.6664, 0.1653, 0.5759], ["N", 0.8352, 0.5002, 0.5759], ["N", 0.001, 0.8321, 0.5769], ["N", 0.0029, 0.3295, 0.5756], ["Ga", 0.167, 0.6668, 0.5354], ["Ga", 0.3326, 0.9992, 0.5354], ["Ga", 0.1672, 0.1661, 0.5351], ["Ga", 0.3338, 0.4999, 0.5351], ["Ga", 0.5002, 0.8324, 0.5347], ["Ga", 0.5001, 0.3337, 0.5349], ["Ga", 0.6662, 0.6665, 0.535], ["Ga", 0.8333, 0.9993, 0.5348], ["Ga", 0.6666, 0.1666, 0.5348], ["Ga", 0.8337, 0.5004, 0.535], ["Ga", 0.0003, 0.8333, 0.5355], ["Ga", 0.0008, 0.333, 0.5349], ["N", 0.0, 0.5, 0.5215], ["N", 0.1667, 0.8333, 0.5215], ["N", 0.0, 0.0, 0.5215], ["N", 0.1667, 0.3333, 0.5215], ["N", 0.3333, 0.6667, 0.5215], ["N", 0.3333, 0.1667, 0.5215], ["N", 0.5, 0.5, 0.5215], ["N", 0.6667, 0.8333, 0.5215], ["N", 0.5, 0.0, 0.5215], ["N", 0.6667, 0.3333, 0.5215], ["N", 0.8333, 0.6667, 0.5215], ["N", 0.8333, 0.1667, 0.5215], ["Ga", 0.0, 0.5, 0.4804], ["Ga", 0.1667, 0.8333, 0.4804], ["Ga", 0.0, 0.0, 0.4804], ["Ga", 0.1667, 0.3333, 0.4804], ["Ga", 0.3333, 0.6667, 0.4804], ["Ga", 0.3333, 0.1667, 0.4804], ["Ga", 0.5, 0.5, 0.4804], ["Ga", 0.6667, 0.8333, 0.4804], ["Ga", 0.5, 0.0, 0.4804], ["Ga", 0.6667, 0.3333, 0.4804], ["Ga", 0.8333, 0.6667, 0.4804], ["Ga", 0.8333, 0.1667, 0.4804], ["N", 0.1667, 0.6667, 0.467], ["N", 0.3333, 1.0, 0.467], ["N", 0.1667, 0.1667, 0.467], ["N", 0.3333, 0.5, 0.467], ["N", 0.5, 0.8333, 0.467], ["N", 0.5, 0.3333, 0.467], ["N", 0.6667, 0.6667, 0.467], ["N", 0.8333, 1.0, 0.467], ["N", 0.6667, 0.1667, 0.467], ["N", 0.8333, 0.5, 0.467], ["N", 0.0, 0.8333, 0.467], ["N", 1.0, 0.3333, 0.467], ["Ga", 0.1667, 0.6667, 0.4258], ["Ga", 0.3333, 1.0, 0.4258], ["Ga", 0.1667, 0.1667, 0.4258], ["Ga", 0.3333, 0.5, 0.4258], ["Ga", 0.5, 0.8333, 0.4258], ["Ga", 0.5, 0.3333, 0.4258], ["Ga", 0.6667, 0.6667, 0.4258], ["Ga", 0.8333, 1.0, 0.4258], ["Ga", 0.6667, 0.1667, 0.4258], ["Ga", 0.8333, 0.5, 0.4258], ["Ga", 0.0, 0.8333, 0.4258], ["Ga", 1.0, 0.3333, 0.4258], ["N", 0.0, 0.5, 0.4124], ["N", 0.1667, 0.8333, 0.4124], ["N", 0.0, 0.0, 0.4124], ["N", 0.1667, 0.3333, 0.4124], ["N", 0.3333, 0.6667, 0.4124], ["N", 0.3333, 0.1667, 0.4124], ["N", 0.5, 0.5, 0.4124], ["N", 0.6667, 0.8333, 0.4124], ["N", 0.5, 0.0, 0.4124], ["N", 0.6667, 0.3333, 0.4124], ["N", 0.8333, 0.6667, 0.4124], ["N", 0.8333, 0.1667, 0.4124], ["Ga", 0.0, 0.5, 0.3713], ["Ga", 0.1667, 0.8333, 0.3713], ["Ga", 0.0, 0.0, 0.3713], ["Ga", 0.1667, 0.3333, 0.3713], ["Ga", 0.3333, 0.6667, 0.3713], ["Ga", 0.3333, 0.1667, 0.3713], ["Ga", 0.5, 0.5, 0.3713], ["Ga", 0.6667, 0.8333, 0.3713], ["Ga", 0.5, 0.0, 0.3713], ["Ga", 0.6667, 0.3333, 0.3713], ["Ga", 0.8333, 0.6667, 0.3713], ["Ga", 0.8333, 0.1667, 0.3713], ["N", 0.1667, 0.6667, 0.3578], ["N", 0.3333, 1.0, 0.3578], ["N", 0.1667, 0.1667, 0.3578], ["N", 0.3333, 0.5, 0.3578], ["N", 0.5, 0.8333, 0.3578], ["N", 0.5, 0.3333, 0.3578], ["N", 0.6667, 0.6667, 0.3578], ["N", 0.8333, 1.0, 0.3578], ["N", 0.6667, 0.1667, 0.3578], ["N", 0.8333, 0.5, 0.3578], ["N", 0.0, 0.8333, 0.3578], ["N", 1.0, 0.3333, 0.3578], ["H", 0.3333, 1.0, 0.3364], ["H", 0.1667, 0.1667, 0.3364], ["H", 0.3333, 0.5, 0.3364], ["H", 0.5, 0.8333, 0.3364], ["H", 0.6667, 0.6667, 0.3364], ["H", 0.6667, 0.1667, 0.3364], ["H", 0.8333, 0.5, 0.3364], ["H", 0.0, 0.8333, 0.3364], ["H", 1.0, 0.3333, 0.3364], ["Ga", 0.9979, 0.5024, 0.001], ["Ga", 0.1661, 0.836, 0.0002], ["Ga", 0.0052, 0.0034, 0.0018], ["Ga", 0.1658, 0.3333, 0.0014], ["Ga", 0.3319, 0.6689, 0.0006], ["Ga", 0.333, 0.1695, 0.9983], ["Ga", 0.499, 0.5044, 0.9995], ["Ga", 0.6674, 0.8359, 0.9981], ["Ga", 0.4982, 0.0027, 0.0008], ["Ga", 0.6642, 0.3363, 0.0025], ["Ga", 0.8318, 0.6737, 0.9991], ["Ga", 0.8292, 0.1662, 0.9992], ["N", 0.1649, 0.6692, 0.0141], ["N", 0.3313, 0.0032, 0.0132], ["N", 0.171, 0.1708, 0.0147], ["N", 0.3308, 0.5021, 0.0135], ["N", 0.5001, 0.8363, 0.0128], ["N", 0.4965, 0.3356, 0.0132], ["N", 0.666, 0.67, 0.0138], ["N", 0.8353, 0.0032, 0.0126], ["N", 0.6654, 0.1684, 0.0143], ["N", 0.8322, 0.5054, 0.013], ["N", 0.0003, 0.8333, 0.0141], ["N", 0.9969, 0.3337, 0.0126], ["Ga", 0.1667, 0.6674, 0.0547], ["Ga", 0.3328, 0.0008, 0.0543], ["Ga", 0.168, 0.1672, 0.0549], ["Ga", 0.3334, 0.5004, 0.0544], ["Ga", 0.5006, 0.8337, 0.0541], ["Ga", 0.4984, 0.3334, 0.0543], ["Ga", 0.6669, 0.6673, 0.0542], ["Ga", 0.8331, 0.0001, 0.0539], ["Ga", 0.6666, 0.1665, 0.0549], ["Ga", 0.8334, 0.5018, 0.0544], ["Ga", 0.9999, 0.8326, 0.0547], ["Ga", 0.9993, 0.333, 0.0542], ["N", 0.0, 0.5, 0.068], ["N", 0.1667, 0.8333, 0.068], ["N", 0.0, 0.0, 0.068], ["N", 0.1667, 0.3333, 0.068], ["N", 0.3333, 0.6667, 0.068], ["N", 0.3333, 0.1667, 0.068], ["N", 0.5, 0.5, 0.068], ["N", 0.6667, 0.8333, 0.068], ["N", 0.5, 0.0, 0.068], ["N", 0.6667, 0.3333, 0.068], ["N", 0.8333, 0.6667, 0.068], ["N", 0.8333, 0.1667, 0.068], ["Ga", 0.0, 0.5, 0.1091], ["Ga", 0.1667, 0.8333, 0.1091], ["Ga", 0.0, 0.0, 0.1091], ["Ga", 0.1667, 0.3333, 0.1091], ["Ga", 0.3333, 0.6667, 0.1091], ["Ga", 0.3333, 0.1667, 0.1091], ["Ga", 0.5, 0.5, 0.1091], ["Ga", 0.6667, 0.8333, 0.1091], ["Ga", 0.5, 0.0, 0.1091], ["Ga", 0.6667, 0.3333, 0.1091], ["Ga", 0.8333, 0.6667, 0.1091], ["Ga", 0.8333, 0.1667, 0.1091], ["N", 0.1667, 0.6667, 0.1226], ["N", 0.3333, 1.0, 0.1226], ["N", 0.1667, 0.1667, 0.1226], ["N", 0.3333, 0.5, 0.1226], ["N", 0.5, 0.8333, 0.1226], ["N", 0.5, 0.3333, 0.1226], ["N", 0.6667, 0.6667, 0.1226], ["N", 0.8333, 1.0, 0.1226], ["N", 0.6667, 0.1667, 0.1226], ["N", 0.8333, 0.5, 0.1226], ["N", 0.0, 0.8333, 0.1226], ["N", 1.0, 0.3333, 0.1226], ["Ga", 0.1667, 0.6667, 0.1637], ["Ga", 0.3333, 1.0, 0.1637], ["Ga", 0.1667, 0.1667, 0.1637], ["Ga", 0.3333, 0.5, 0.1637], ["Ga", 0.5, 0.8333, 0.1637], ["Ga", 0.5, 0.3333, 0.1637], ["Ga", 0.6667, 0.6667, 0.1637], ["Ga", 0.8333, 1.0, 0.1637], ["Ga", 0.6667, 0.1667, 0.1637], ["Ga", 0.8333, 0.5, 0.1637], ["Ga", 0.0, 0.8333, 0.1637], ["Ga", 1.0, 0.3333, 0.1637], ["N", 0.0, 0.5, 0.1772], ["N", 0.1667, 0.8333, 0.1772], ["N", 0.0, 0.0, 0.1772], ["N", 0.1667, 0.3333, 0.1772], ["N", 0.3333, 0.6667, 0.1772], ["N", 0.3333, 0.1667, 0.1772], ["N", 0.5, 0.5, 0.1772], ["N", 0.6667, 0.8333, 0.1772], ["N", 0.5, 0.0, 0.1772], ["N", 0.6667, 0.3333, 0.1772], ["N", 0.8333, 0.6667, 0.1772], ["N", 0.8333, 0.1667, 0.1772], ["Ga", 0.0, 0.5, 0.2183], ["Ga", 0.1667, 0.8333, 0.2183], ["Ga", 0.0, 0.0, 0.2183], ["Ga", 0.1667, 0.3333, 0.2183], ["Ga", 0.3333, 0.6667, 0.2183], ["Ga", 0.3333, 0.1667, 0.2183], ["Ga", 0.5, 0.5, 0.2183], ["Ga", 0.6667, 0.8333, 0.2183], ["Ga", 0.5, 0.0, 0.2183], ["Ga", 0.6667, 0.3333, 0.2183], ["Ga", 0.8333, 0.6667, 0.2183], ["Ga", 0.8333, 0.1667, 0.2183], ["N", 0.1667, 0.6667, 0.2317], ["N", 0.3333, 1.0, 0.2317], ["N", 0.1667, 0.1667, 0.2317], ["N", 0.3333, 0.5, 0.2317], ["N", 0.5, 0.8333, 0.2317], ["N", 0.5, 0.3333, 0.2317], ["N", 0.6667, 0.6667, 0.2317], ["N", 0.8333, 1.0, 0.2317], ["N", 0.6667, 0.1667, 0.2317], ["N", 0.8333, 0.5, 0.2317], ["N", 0.0, 0.8333, 0.2317], ["N", 1.0, 0.3333, 0.2317], ["H", 0.3333, 1.0, 0.2532], ["H", 0.1667, 0.1667, 0.2532], ["H", 0.3333, 0.5, 0.2532], ["H", 0.5, 0.8333, 0.2532], ["H", 0.6667, 0.6667, 0.2532], ["H", 0.6667, 0.1667, 0.2532], ["H", 0.8333, 0.5, 0.2532], ["H", 0.0, 0.8333, 0.2532], ["H", 1.0, 0.3333, 0.2532], ["O", 0.6784, 0.5357, 0.9171], ["O", 0.6264, 0.1608, 0.7475], ["O", 0.7677, 0.0158, 0.8256], ["O", 0.5571, 0.9148, 0.7258], ["O", 0.4422, 0.8469, 0.8587], ["O", 0.4992, 0.6948, 0.9059], ["O", 0.0613, 0.0096, 0.9656], ["Zr", 0.9117, 0.992, 0.7499], ["Nb", 0.363, 0.7018, 0.8872], ["O", 0.6689, 0.8378, 0.6288], ["Zr", 0.2687, 0.4915, 0.7523], ["O", 0.5432, 0.022, 0.8059], ["Nb", 0.5446, 0.7597, 0.743], ["O", 0.7867, 0.3315, 0.9138], ["O", 0.947, 0.207, 0.891], ["O", 0.7085, 0.3279, 0.7977], ["O", 0.8074, 0.8318, 0.674], ["O", 0.6109, 0.2158, 0.6814], ["O", 0.9031, 0.5295, 0.7515], ["O", 0.8073, 0.671, 0.6271], ["O", 0.2047, 0.3245, 0.6268], ["Nb", 0.6873, 0.6689, 0.6546], ["O", 0.3148, 0.8242, 0.9141], ["Zr", 0.5283, 0.3136, 0.6589], ["O", 0.2868, 0.5445, 0.865], ["O", 0.1143, 0.4844, 0.7769], ["O", 0.9548, 0.0163, 0.8552], ["O", 0.178, 0.5534, 0.9095], ["Nb", 0.4953, 0.8338, 0.6517], ["O", 0.1533, 0.4166, 0.6761], ["Nb", 0.6156, 0.0048, 0.8458], ["O", 0.1373, 0.1155, 0.8133], ["O", 0.5094, 0.501, 0.6291], ["O", 0.6667, 0.8324, 0.9603], ["O", 0.218, 0.0078, 0.6748], ["O", 0.362, 0.175, 0.6287], ["O", 0.8253, 0.8239, 0.9069], ["Nb", 0.674, 0.2063, 0.941], ["O", 0.3436, 0.8199, 0.6748], ["Nb", 0.5649, 0.1642, 0.783], ["Nb", 0.3506, 0.9962, 0.9326], ["O", 0.1447, 0.8068, 0.6303], ["O", 0.003, 0.024, 0.6285], ["O", 0.9601, 0.12, 0.7814], ["O", 0.6955, 0.9767, 0.8804], ["O", 0.4909, 0.0272, 0.9622], ["O", 0.6505, 0.5093, 0.6748], ["O", 0.141, 0.5274, 0.7216], ["O", 0.8838, 0.4622, 0.6823], ["O", 0.7679, 0.501, 0.8623], ["O", 0.663, 0.1843, 0.8532], ["Nb", 0.9709, 0.1462, 0.8226], ["O", 0.8403, 0.7169, 0.961], ["O", 0.8946, 0.3178, 0.7235], ["O", 0.4095, 0.6905, 0.7702], ["Nb", 0.1835, 0.1875, 0.9378], ["O", 0.1097, 0.0258, 0.7529], ["Nb", 0.1524, 0.652, 0.9407], ["Zr", 0.9884, 0.8582, 0.9351], ["O", 0.6682, 0.3318, 0.6277], ["O", 0.3886, 0.1566, 0.7815], ["O", 0.1748, 0.8336, 0.96], ["O", 0.3513, 0.6563, 0.6281], ["O", 0.8575, 0.0759, 0.7205], ["O", 0.1462, 0.2875, 0.7318], ["O", 0.9105, 0.2868, 0.8117], ["Zr", 0.3324, 0.4875, 0.6539], ["O", 0.3509, 0.3216, 0.6718], ["O", 0.3336, 0.1671, 0.9582], ["O", 0.212, 0.31, 0.9064], ["O", 0.9802, 0.442, 0.8702], ["O", 0.2977, 0.3579, 0.7764], ["Zr", 0.8279, 0.5239, 0.9022], ["O", 0.5083, 0.6701, 0.6687], ["O", 0.1609, 0.2978, 0.9632], ["O", 0.0064, 0.5212, 0.9619], ["Nb", 0.979, 0.5347, 0.7157], ["O", 0.9829, 0.4653, 0.6266], ["Zr", 0.1871, 0.1511, 0.6511], ["O", 0.7914, 0.1623, 0.9608], ["Nb", 0.8733, 0.0033, 0.8893], ["O", 0.2005, 0.0113, 0.9176], ["O", 0.1004, 0.294, 0.8451], ["Nb", 0.1824, 0.8315, 0.6684], ["O", 0.4395, 0.5887, 0.7248], ["Nb", 0.9351, 0.4384, 0.7848], ["Zr", 0.6284, 0.6703, 0.9365], ["O", 0.0383, 0.135, 0.6789], ["O", 0.297, 0.6678, 0.9626], ["Nb", 0.1102, 0.3769, 0.8819], ["O", 0.8548, 0.2008, 0.6774], ["O", 0.658, 0.328, 0.9636], ["O", 0.4911, 0.9558, 0.6259], ["O", 0.5028, 0.5264, 0.962], ["Nb", 0.035, 0.2876, 0.7034], ["Zr", 0.8458, 0.0229, 0.6566], ["Zr", 0.691, 0.119, 0.709], ["O", 0.0107, 0.6921, 0.917], ["Nb", 0.2218, 0.1653, 0.7792], ["O", 0.5085, 0.1194, 0.9133], ["Zr", 0.8316, 0.3305, 0.6491], ["Zr", 0.8251, 0.3859, 0.8435], ["O", 0.8253, 0.1553, 0.6268], ["O", 0.6444, 0.9659, 0.6742], ["O", 0.7298, 0.8133, 0.7549], ["O", 0.0617, 0.7208, 0.6975], ["O", 0.9498, 0.5478, 0.8133], ["O", 0.0034, 0.0586, 0.921]]}, "definitions": "The barrier for holes is the channel's valence edge less the insulator's, and that for electrons is the insulator's conduction edge less the channel's. By our own rule, the glass's valence edge passes over one filled level for every 20 anions, which in oxides usually puts it 0.2 to 0.7 eV under the highest, and with nitrogen can put it further. Its conduction edge passes over up to as many empty levels that are spread over fewer than ten atoms.", "run_times": ["r²SCAN and HSE06 on the channel's crystal (4 atoms): 11 s on 16 vCPUs (Intel Xeon).", "melt, quench and vibrations of the glass with PET-MAD, 6 runs (99 atoms): 1,714 to 1,851 s each on 4 vCPUs (AMD EPYC).", "r²SCAN relaxation of the glass in the DFT code, 6 runs (99 atoms): 218 to 491 s each on 16 vCPUs (Intel Xeon).", "levels of the glass in the DFT code, once with HSE06 and twice with dielectric-dependent PBE0, 6 runs (99 atoms): 232 to 501 s each on 16 vCPUs (AMD EPYC, Intel Xeon).", "melt and quench of the insulator on the channel with PET-MAD, 10 runs (276 atoms): 976 to 2,521 s each on 16 vCPUs (AMD EPYC, Intel Xeon).", "r²SCAN relaxation of the stack in the DFT code, 10 runs (366 atoms): 465 to 1,116 s each on 16 vCPUs (Intel Xeon)."]}